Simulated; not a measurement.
{"formula": "ScZrRuCu", "space_group": "F-43m", "property": "optical response and colour of a metal", "method": {"name": "r²SCAN", "program": "dft", "known_error": "In our tests on 21 metals, its reflectance near 633 nm missed the measured one by 4 percentage points in the median, but by 19 to 28 in copper, TiN and AuAl₂, and in an earlier test by 38 in VN."}, "notes": ["The spectrum is that of independent particles, without local fields or spin–orbit coupling. The free electrons' damping isn't calculated, but taken as 0.1 eV. The transitions between bands are smeared by 0.1 eV, and their lifetimes, which would smooth peaks and dips, are left out.", "A reflectance is a flat surface's at normal incidence, and the colour is that of its mirror reflection in daylight. They and ε are means over polarisations. The film is free-standing and has that mean ε, and the sunlight is AM1.5G. The sphere is far smaller than the wavelength, and a value for a range is a mean over photon energy.", "r²SCAN puts the filled d bands of Cu too high, so any transitions from them begin too low, in a true metal by some tenths of an eV.", "The lowest plasmon is taken as the first energy at which ε₁ rises through zero with an ε₂ under 2, or under 5 if that zero is sharp. The strongest peak of energy loss can lie far higher. Over 8 eV ε₁ often grazes zero, so the plasmon can be many eV wide, and another zero could have counted. Its energy hasn't been tested against measurement."], "structure": {"cell": {"a": 6.479}, "sites": [["Sc", "4a", 0, 0, 0], ["Zr", "4b", 0.5, 0.5, 0.5], ["Ru", "4c", 0.25, 0.25, 0.25], ["Cu", "4d", 0.75, 0.75, 0.75]], "relaxed_in": "r²SCAN", "starting_structure": "a calculated one from the Alexandria database"}, "values": {"unscreened_plasma_energy_of_free_electrons_eV": 4.57, "lowest_plasmon_eV": 13.91, "interband_onset_eV": null, "reflectance_percent": {"450 nm": 44, "550 nm": 47, "633 nm": 53, "650 nm": 53}, "permittivity_at_633_nm": {"ε1": -1.1, "ε2": 18}, "interband_ε2": {"0.5 eV": 46, "0.75 eV": 40, "1 eV": 32, "1.25 eV": 24, "1.5 eV": 23, "2 eV": 17, "3 eV": 15, "5 eV": 11}, "plasmonic_quality_−ε1/ε2_at_633_nm": 0.06, "colour_CIELAB": {"L*": 75, "a*": 3, "b*": 4, "C*": 5}, "sunlight_absorbed_by_an_opaque_piece_percent": 44, "daylight_through_a_10_nm_film_percent": 29, "absorption_of_a_small_sphere_in_water_um2_per_um3": {"400 to 700 nm": 15, "700 to 1350 nm": 5.8}, "mean_interband_ε2_from_800_to_2500_nm": 32}, "ground_state": {"method": "r²SCAN", "program": "dft", "energy_above_hull_meV_per_atom": 56, "magnetic_order": "none"}, "notes_on_the_results": {"notes": ["The mean ε₁ first rises through zero at 1.44 eV, but with an ε₂ of 23 that is too damped to count as a plasmon. The lowest zero that is sharp, or has little loss, is the plasmon at 13.91 eV.", "Up to 8 eV, the mean ε₂ of the transitions between bands has a local peak of 17 at 4.7 eV. It is already over 1 at 0.3 eV, the lowest energy that is looked at, so no onset is given. A clear window, in which it stays under 1 just above the plasmon, is looked for only where the plasmon lies under 5 eV.", "Between 0.5 and 5 eV, a small sphere of it in water absorbs with its most prominent peak at 3.16 eV, where its cross-section for each volume is 23 μm² per μm³ and ε is 1.9 + 12i. By 5 eV that cross-section has risen further, to 43. The sphere's plasmon needs ε₁ near −3.5 and a small ε₂."]}, "run_times": {"this_property": ["r²SCAN single point with independent-particle optics (4 atoms, 1,024 k-points, 66 bands, k·p interpolation between the k-points): 32 s on 4 vCPUs (Intel Xeon)."]}}